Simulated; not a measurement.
{"formula": "CsMnCl3", "space_group": "R-3m", "property": "magnetic ordering temperature, exchange couplings and magnons", "method": {"name": "r²SCAN+U+rVV10 (U = 1.7 eV on Mn) fit to collinear orders' energies, with a classical Monte Carlo", "program": "The DFT code and UppASD 6.0.2", "known_error": "On oxides and fluorides with a U it was mostly too low, and came within a quarter of the measured ordering temperature for 7 of 9 in our first test but only 1 of 11 in a second, where it gave 0.1 to 2 times the measured one, and it was far too high for a ferromagnetic iodide."}, "notes": ["The couplings are from the energies of collinear orders, with the relaxed crystal held. 13 runs were made, in cells of up to 30 atoms. The k-meshes have 12 to 25 points.", "The magnons are from linear spin-wave theory without anisotropy.", "The Curie–Weiss temperature is much rougher than an ordering temperature, and can have the wrong sign where couplings compete.", "A coupling's neighbours are the number of such pairs that an atom of its first site has, on average.", "With the same couplings, quantum spins S would have mean-field and Curie–Weiss temperatures (S + 1)/S times as large as these classical ones.", "With a U the couplings and magnons may still be too strong. Classical spins order too low, which can hide that in the temperature.", "An element's sites are numbered as they come in the structure.", "The remaining notes are on the crystal's structure and ground state.", "In our tests on five chlorides and bromides, the gap in r²SCAN with a U was up to 1.5 eV too narrow.", "r²SCAN+U+rVV10 can choose the wrong magnetic order, or give one to a crystal that really has none."], "structure": {"cell": {"a": 7.239, "c": 27.267}, "sites": [["Cs", "3a", 0, 0, 0], ["Cs", "6c", 0, 0, 0.2196], ["Mn", "3b", 0, 0, 0.5], ["Mn", "6c", 0, 0, 0.3844], ["Cl", "9e", 0.5, 0, 0], ["Cl", "18h", 0.1596, 0.8404, 0.5571]], "relaxed_in": "r²SCAN+U+rVV10 (U = 1.7 eV on Mn)", "starting_structure": "a measured one from the Crystallography Open Database"}, "values": {"neel_temperature_K": 57, "mean_field_temperature_K": 108, "curie_weiss_temperature_K": -115, "model_keeps_the_order": true, "magnon_bandwidth_meV": 12, "fastest_magnon_speed_km_per_s": 4.7, "slowest_magnon_speed_km_per_s": 3.1, "mean_spins_with_what_they_induce_μB": {"Mn1": 5.0, "Mn2": 5.0}, "chief_couplings": [{"pair": "Mn1–Mn2", "distance_Å": 3.15, "neighbours": 2, "spins": "opposed", "J_meV": -11.0}, {"pair": "Mn1–Mn2", "distance_Å": 7.26, "neighbours": 6, "spins": "parallel", "J_meV": -0.09}, {"pair": "Mn2–Mn2", "distance_Å": 5.02, "neighbours": 3, "spins": "opposed", "J_meV": -7.0}, {"pair": "Mn2–Mn2", "distance_Å": 7.24, "neighbours": 6, "spins": "parallel", "J_meV": -0.2}]}, "measured": ["The measured magnetic order is antiferromagnetic, in a G-type pattern, by neutron diffraction, on a powder, at low temperature (Melamud et al., Physical Review B, 1971).", "The measured Néel temperature is 67 K (quoted by Melamud et al., Physical Review B, 1971).", "A real order can be non-collinear, or repeat over a longer distance than any of the few arrangements that are calculated.", "Measured: Curie-Weiss temperature -145 K (trigonal).", "Measured: Néel temperature 67 K (CsMnCl3 I (rhombohedral, 9-layer), neutron diffraction).", "Measured: Néel temperature 69 K (I, EPR and antiferromagnetic resonance)."], "ground_state": {"method": "r²SCAN+U+rVV10", "program": "dft", "energy_above_hull_meV_per_atom": 0, "magnetic_order": "antiferromagnetic"}, "notes_on_the_results": {"notes": ["They are fitted to E = −Σ J e·e over pairs of unit vectors, so a positive J favours parallel spins. There are 6 couplings, out to 7.3 Å, which take in those of longer bonds. Of the couplings, 2 are too small to tell from none, and taken as none. The fit misses the energies by 0.10 meV per spin, where those energies span 29 meV per spin.", "All of one atom's couplings add up to: Mn1 +21.5, Mn2 +30.4 meV. In such a sum each counts as positive where it favours this order. In the model, parallel spins lie 29 meV per spin above this order, with the structure held.", "In the model this order is stable against every small turn, so no spiral, canting or other order lies lower."]}, "run_times": {"this_property": ["r²SCAN+U+rVV10 single point, 10 runs (30 atoms, spin-polarised): from 7 s (16 k-points) to 22 s (12 k-points) on 16 vCPUs (AMD EPYC), summing to 2.1 min.", "r²SCAN+U+rVV10 single point, 3 runs (15 atoms, 25 k-points, spin-polarised): 11 to 17 s each on 4 vCPUs (AMD EPYC), summing to 39 s.", "UppASD, classical Heisenberg Monte Carlo temperature scan with the model's ground state and spin waves (6 spins and 34 couplings per cell, supercells of some thousands of spins): 25 s on 16 vCPUs (AMD EPYC).", "Together these used 43 vCPU-minutes."]}}